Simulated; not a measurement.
{"material": "amorphous Sr₀.₉Zn₀.₁O₀.₈₆N₀.₁ on monolayer WS₂", "family": "amorphous insulators on monolayer channels", "design": {"channel": "WS2", "host": "Sr", "guest": "Zn", "share": 0.1, "nitrogen": 0.1}, "what": "one periodic stack of amorphous Sr₀.₉Zn₀.₁O₀.₈₆N₀.₁ and monolayer WS₂, with two interfaces", "formula": "Sr53W12Zn6H8N6O54S24", "method": "A stack is periodic, with one perfect trigonal prismatic sheet of 12 formula units between the two faces of a film of the insulator. The film was melted and quenched alone by the learned potential PET-MAD, with every mass set to 25 u, and four hydrogens on each face, which extra anions balance (two H₂O in an oxide). Restraints kept it within 21 Å, the anions apart, and each hydrogen on an anion near its face. That potential, with D3's dispersion, laid the sheet on the film and set the stack's height. Then r²SCAN+rVV10 relaxed its atoms for up to about eight steps at Γ, and r²SCAN at one other k-point lined up the sheet and the film's middle by the potentials at their atoms. The insulator's edges are medians over 6 cells of the glass alone, which PET-MAD quenched and r²SCAN relaxed. They are from PBE0 with 1/ε∞ of exact exchange, in one snapshot of PET-MAD's zero-point and 300 K vibrations. The sheet is cut from the 2H crystal, as r²SCAN+rVV10 relaxes that. Its edges are the free sheet's in HSE06, each moved as spin–orbit coupling moves r²SCAN's. The code is our DFT code, but for the crystal, the spin–orbit shifts and the glass's ε∞, which are VASP's.", "check_against_measurements": {"summary": "This method failed its check, against 20 barriers for holes by photoemission on MoS₂ and WS₂ of one or more layers. A change of insulator was 1.31 eV off (root mean square), where 0.5 was allowed and predicting no change gives 1.28. The values were 1.0 eV off, and the worst, one each of TiO₂ and ZnO, 2.5 eV. Three changes of channel on silica were 0.95 eV off, against 0.57. Six conduction edges by internal photoemission were from 0.4 eV too low to 1.4 eV too high. These figures are from before hydrogen was tethered to the anions in the melt. The channel's gap, which the barrier for electrons subtracts, is unchecked, as are the density, the permittivity and the bonds.", "properties": {}}, "caveats": ["The barriers rest on the dipoles of the film's faces, which the potential and the assumed amount of hydrogen set, and the standard errors leave that out. The potential feels no long-range field, and nothing keeps a film unpolarised. So a stack's barriers are for the film's middle, between faces whose own can differ by 2 eV. An insulator that is grown on a sheet may meet it quite differently, and its screening of the sheet's gap isn't included.", "A stack has a gap if r²SCAN gives it over 0.3 eV at its one k-point. The others are averaged in, and the mean is unsound if they are the majority.", "By our own rule, a cell is partly crystallised if its cations' strongest Bragg peak is over half a perfect crystal's. Glassy ones have 0.15 to 0.4 of it, and some lie between.", "The hybrid's gaps of these glasses can miss those of real films by about 2 eV either way. Silica's is 9.9 eV against a measured 8.9 (Afanas'ev and Stesmans, 2000).", "The quick quench leaves defects in some films, such as molecules of water, or silicon with under four anions."], "this_stack": {"electron_barrier_ev": null, "hole_barrier_ev": null, "r2scan_gap_at_one_k_point_ev": 0.011}, "mean_of_all_stacks": {"electron_barrier_ev": null, "hole_barrier_ev": null, "percent_with_a_gap": 6.25}, "partly_crystallised": false, "strongest_bragg_peak_of_the_cations": 0.413, "closest_pair_across_without_hydrogen": {"atoms": "S–O", "angstrom": 2.71}, "hydrogens_on_no_anion": 0, "quench_ps": 15.3, "structure_from_learned_potential": {"lattice_angstrom": [[10.97, 0.0, 0.0], [-5.485, 9.5, 0.0], [0.0, 0.0, 28.05]], "sites_fractional": [["W", 0.1309, 0.6574, 0.0587], ["S", 0.7962, 0.3239, 0.0081], ["S", 0.7979, 0.3247, 0.1171], ["W", 0.2967, 0.9898, 0.0593], ["S", 0.9617, 0.6561, 0.0041], ["S", 0.9651, 0.6593, 0.1143], ["W", 0.1306, 0.157, 0.0594], ["S", 0.7971, 0.8245, 0.0023], ["S", 0.7949, 0.8217, 0.1139], ["W", 0.2965, 0.4894, 0.0582], ["S", 0.9624, 0.1576, 0.0042], ["S", 0.963, 0.1541, 0.1152], ["W", 0.4629, 0.8238, 0.0578], ["S", 0.1277, 0.4885, 0.0037], ["S", 0.1336, 0.4932, 0.1146], ["W", 0.4635, 0.324, 0.0601], ["S", 0.1303, 0.9909, 0.0037], ["S", 0.1295, 0.9893, 0.1147], ["W", 0.6295, 0.6562, 0.0577], ["S", 0.2973, 0.3217, 0.0033], ["S", 0.2955, 0.3242, 0.1152], ["W", 0.7955, 0.9889, 0.0591], ["S", 0.4625, 0.6562, 0.0018], ["S", 0.4634, 0.6574, 0.1129], ["W", 0.6287, 0.1559, 0.0613], ["S", 0.2957, 0.8239, 0.0024], ["S", 0.2971, 0.8227, 0.1142], ["W", 0.7959, 0.4914, 0.0608], ["S", 0.4642, 0.1572, 0.0051], ["S", 0.4606, 0.1559, 0.1162], ["W", 0.9626, 0.8241, 0.0589], ["S", 0.6307, 0.4876, 0.0035], ["S", 0.6293, 0.4933, 0.1156], ["W", 0.9648, 0.3239, 0.0611], ["S", 0.6313, 0.994, 0.0034], ["S", 0.6291, 0.9872, 0.1146], ["Sr", 0.4704, 0.9761, 0.6542], ["Sr", 0.2422, 0.76, 0.3052], ["Sr", 0.511, 0.2553, 0.4134], ["Sr", 0.0806, 0.1332, 0.701], ["O", 0.9555, 0.8828, 0.1962], ["O", 0.3683, 0.3417, 0.2533], ["O", 0.9551, 0.3602, 0.4253], ["Sr", 0.7645, 0.146, 0.4588], ["O", 0.2837, 0.0738, 0.6862], ["Sr", 0.5848, 0.4249, 0.3038], ["N", 0.5529, 0.7756, 0.4242], ["Sr", 0.6378, 0.7514, 0.8431], ["O", 0.7886, 0.2947, 0.5229], ["O", 0.6485, 0.9016, 0.6577], ["O", 0.7752, 0.9824, 0.2437], ["Sr", 0.0429, 0.1891, 0.4078], ["Sr", 0.8573, 0.347, 0.2522], ["O", 0.2908, 0.7405, 0.6915], ["O", 0.2828, 0.4052, 0.6852], ["O", 0.7181, 0.156, 0.3626], ["O", 0.9116, 0.884, 0.7267], ["O", 0.547, 0.4021, 0.4822], ["O", 0.3858, 0.2875, 0.5831], ["Zn", 0.517, 0.7115, 0.3468], ["O", 0.1807, 0.8573, 0.7959], ["Sr", 0.9033, 0.3284, 0.9135], ["Sr", 0.1768, 0.0277, 0.3539], ["Sr", 0.9792, 0.9184, 0.8107], ["O", 0.0486, 0.1601, 0.3179], ["O", 0.5422, 0.3723, 0.7639], ["O", 0.9144, 0.5584, 0.7271], ["O", 0.779, 0.6529, 0.8273], ["O", 0.8102, 0.6328, 0.5448], ["Sr", 0.5633, 0.5357, 0.5538], ["Sr", 0.882, 0.7023, 0.3525], ["Sr", 0.4764, 0.3212, 0.664], ["Sr", 0.7921, 0.9897, 0.3255], ["O", 0.7312, 0.4511, 0.3774], ["Sr", 0.3584, 0.7801, 0.7734], ["Sr", 0.8377, 0.5146, 0.6172], ["Sr", 0.726, 0.9653, 0.7383], ["Sr", 0.812, 0.5032, 0.4788], ["N", 0.3858, 0.9192, 0.5677], ["Sr", 0.4699, 0.6662, 0.6728], ["Sr", 0.6169, 0.0775, 0.8469], ["O", 0.3015, 0.8816, 0.2309], ["Sr", 0.2583, 0.2413, 0.5027], ["N", 0.9099, 0.2263, 0.7187], ["Zn", 0.2713, 0.9366, 0.8567], ["Sr", 0.7288, 0.626, 0.7374], ["O", 0.2822, 0.2524, 0.4152], ["Zn", 0.8018, 0.2199, 0.6676], ["Sr", 0.3766, 0.1199, 0.237], ["Sr", 0.4789, 0.9357, 0.394], ["O", 0.1677, 0.1749, 0.7961], ["O", 0.6646, 0.6851, 0.3179], ["O", 0.7873, 0.9867, 0.8291], ["O", 0.0053, 0.4858, 0.3218], ["Sr", 0.9975, 0.2625, 0.8072], ["Sr", 0.149, 0.708, 0.5765], ["Sr", 0.8328, 0.1136, 0.5749], ["Sr", 0.139, 0.5907, 0.4036], ["O", 0.159, 0.0032, 0.5182], ["O", 0.4047, 0.1373, 0.857], ["Sr", 0.3464, 0.4343, 0.7687], ["O", 0.9934, 0.1733, 0.4986], ["Sr", 0.2509, 0.8956, 0.4758], ["O", 0.7176, 0.8765, 0.5465], ["Sr", 0.9904, 0.5995, 0.8133], ["O", 0.6372, 0.5787, 0.6481], ["Sr", 0.5406, 0.1882, 0.5452], ["Sr", 0.2005, 0.3543, 0.6045], ["O", 0.2308, 0.8397, 0.3876], ["Sr", 0.0995, 0.8124, 0.7051], ["O", 0.1038, 0.317, 0.8896], ["Sr", 0.3596, 0.1163, 0.7695], ["O", 0.0632, 0.8352, 0.2982], ["N", 0.6628, 0.246, 0.6417], ["Sr", 0.0511, 0.7566, 0.2189], ["O", 0.0932, 0.6448, 0.4861], ["O", 0.6138, 0.1787, 0.2481], ["Sr", 0.9186, 0.891, 0.505], ["Sr", 0.2159, 0.1827, 0.8871], ["O", 0.4584, 0.65, 0.2285], ["Sr", 0.5347, 0.9142, 0.2248], ["O", 0.3301, 0.514, 0.5179], ["Sr", 0.0138, 0.0988, 0.228], ["O", 0.0249, 0.104, 0.6154], ["O", 0.4312, 0.1554, 0.3283], ["O", 0.5111, 0.0737, 0.4636], ["O", 0.3965, 0.8414, 0.8742], ["Sr", 0.0943, 0.4914, 0.6987], ["Sr", 0.4254, 0.5137, 0.4357], ["Sr", 0.7228, 0.7446, 0.2295], ["O", 0.5406, 0.6969, 0.7629], ["O", 0.0667, 0.3552, 0.2214], ["Sr", 0.7253, 0.3066, 0.7467], ["N", 0.9215, 0.9115, 0.4071], ["Zn", 0.5774, 0.1094, 0.312], ["Zn", 0.8515, 0.3646, 0.3677], ["O", 0.1027, 0.9243, 0.8894], ["Sr", 0.2402, 0.5637, 0.8854], ["O", 0.3232, 0.5721, 0.3598], ["Sr", 0.1996, 0.4031, 0.2979], ["O", 0.0202, 0.779, 0.6262], ["O", 0.8095, 0.3327, 0.8293], ["Sr", 0.8202, 0.8298, 0.6257], ["Sr", 0.6316, 0.394, 0.8514], ["Sr", 0.1996, 0.025, 0.6014], ["O", 0.0351, 0.5819, 0.8998], ["O", 0.7819, 0.5325, 0.2387], ["Zn", 0.7369, 0.8346, 0.4193], ["Sr", 0.4912, 0.804, 0.5194], ["O", 0.6579, 0.2459, 0.9134], ["N", 0.1892, 0.5294, 0.8004], ["O", 0.5453, 0.0407, 0.7652], ["Sr", 0.0533, 0.4198, 0.5129], ["O", 0.5147, 0.8884, 0.3137], ["O", 0.0577, 0.468, 0.6048], ["H", 0.3916, 0.4212, 0.2326], ["H", 0.735, 0.4929, 0.2088], ["H", 0.1084, 0.4012, 0.1917], ["H", 0.4063, 0.6171, 0.1992], ["H", 0.0246, 0.6372, 0.9243], ["H", 0.579, 0.2048, 0.9347], ["H", 0.4099, 0.8627, 0.9079], ["H", 0.0708, 0.8759, 0.9192]]}, "structure_after_r2scan": {"lattice_angstrom": [[10.97, 0.0, 0.0], [-5.485, 9.5, 0.0], [0.0, 0.0, 28.05]], "sites_fractional": [["W", 0.109, 0.6915, 0.0585], ["S", 0.7745, 0.3577, 0.0066], ["S", 0.7747, 0.3578, 0.1159], ["W", 0.2762, 0.0285, 0.0587], ["S", 0.9414, 0.6953, 0.0036], ["S", 0.9429, 0.6976, 0.1134], ["W", 0.1112, 0.1918, 0.0592], ["S", 0.7714, 0.857, 0.0013], ["S", 0.7736, 0.8556, 0.1163], ["W", 0.2738, 0.5236, 0.0596], ["S", 0.9414, 0.1902, 0.0047], ["S", 0.9425, 0.1896, 0.1157], ["W", 0.442, 0.8593, 0.0587], ["S", 0.1088, 0.5239, 0.0037], ["S", 0.1099, 0.5281, 0.116], ["W", 0.4404, 0.357, 0.0599], ["S", 0.1121, 0.0299, 0.0018], ["S", 0.1102, 0.0269, 0.1157], ["W", 0.6084, 0.6919, 0.0588], ["S", 0.2772, 0.3581, 0.0028], ["S", 0.2753, 0.3578, 0.1163], ["W", 0.7768, 0.0201, 0.0597], ["S", 0.4409, 0.6913, 0.0028], ["S", 0.4424, 0.6932, 0.115], ["W", 0.6001, 0.1918, 0.0601], ["S", 0.2751, 0.8592, 0.0026], ["S", 0.274, 0.8589, 0.1139], ["W", 0.7753, 0.5259, 0.0598], ["S", 0.4394, 0.1936, 0.0024], ["S", 0.4365, 0.1909, 0.1172], ["W", 0.9406, 0.8671, 0.0586], ["S", 0.6086, 0.5242, 0.0036], ["S", 0.609, 0.5267, 0.1156], ["W", 0.9459, 0.3592, 0.0607], ["S", 0.6105, 0.0277, 0.0041], ["S", 0.6094, 0.0257, 0.1145], ["Sr", 0.4705, 0.9696, 0.6578], ["Sr", 0.2584, 0.7524, 0.3046], ["Sr", 0.5141, 0.2433, 0.4098], ["Sr", 0.0875, 0.1295, 0.7013], ["O", 0.9781, 0.8764, 0.1946], ["O", 0.3727, 0.3249, 0.2531], ["O", 0.962, 0.3452, 0.4255], ["Sr", 0.7628, 0.125, 0.4579], ["O", 0.2881, 0.0663, 0.6873], ["Sr", 0.6, 0.4043, 0.2981], ["N", 0.578, 0.7808, 0.4476], ["Sr", 0.638, 0.7405, 0.8432], ["O", 0.7931, 0.2747, 0.5222], ["O", 0.6463, 0.8954, 0.6602], ["O", 0.7926, 0.9744, 0.2407], ["Sr", 0.0445, 0.1711, 0.4093], ["Sr", 0.8744, 0.3325, 0.2534], ["O", 0.2947, 0.7319, 0.695], ["O", 0.2871, 0.3984, 0.6855], ["O", 0.7287, 0.1353, 0.363], ["O", 0.9144, 0.8769, 0.7268], ["O", 0.5548, 0.391, 0.4802], ["O", 0.3958, 0.2786, 0.5823], ["Zn", 0.514, 0.6887, 0.3175], ["O", 0.1822, 0.8499, 0.7975], ["Sr", 0.8875, 0.3213, 0.9145], ["Sr", 0.1834, 0.0109, 0.3532], ["Sr", 0.9813, 0.9112, 0.811], ["O", 0.0566, 0.1408, 0.3169], ["O", 0.5446, 0.3641, 0.7647], ["O", 0.9171, 0.5492, 0.7257], ["O", 0.7811, 0.6442, 0.8266], ["O", 0.8267, 0.6124, 0.5441], ["Sr", 0.5782, 0.5257, 0.5524], ["Sr", 0.8868, 0.6866, 0.3493], ["Sr", 0.479, 0.3143, 0.6642], ["Sr", 0.8044, 0.9728, 0.324], ["O", 0.7389, 0.4335, 0.3726], ["Sr", 0.3614, 0.7722, 0.776], ["Sr", 0.8406, 0.5067, 0.6205], ["Sr", 0.7297, 0.9577, 0.7398], ["Sr", 0.8194, 0.4837, 0.4767], ["N", 0.3852, 0.9091, 0.5683], ["Sr", 0.4734, 0.6586, 0.675], ["Sr", 0.6201, 0.0678, 0.8462], ["O", 0.3174, 0.8662, 0.228], ["Sr", 0.2712, 0.2319, 0.5012], ["N", 0.9139, 0.2192, 0.7191], ["Zn", 0.2708, 0.9295, 0.8588], ["Sr", 0.7315, 0.6176, 0.7376], ["O", 0.2893, 0.2554, 0.4123], ["Zn", 0.804, 0.2044, 0.667], ["Sr", 0.3797, 0.1014, 0.2388], ["Sr", 0.4907, 0.8983, 0.3948], ["O", 0.1694, 0.169, 0.7984], ["O", 0.6801, 0.6738, 0.3104], ["O", 0.7867, 0.9767, 0.829], ["O", 0.0195, 0.4634, 0.3223], ["Sr", 0.0007, 0.2584, 0.8089], ["Sr", 0.1333, 0.6988, 0.5705], ["Sr", 0.8515, 0.1079, 0.573], ["Sr", 0.1449, 0.5773, 0.402], ["O", 0.1715, 0.9878, 0.5179], ["O", 0.4051, 0.132, 0.8592], ["Sr", 0.3496, 0.4272, 0.7694], ["O", 0.003, 0.1574, 0.4985], ["Sr", 0.2663, 0.883, 0.4737], ["O", 0.7355, 0.8621, 0.5546], ["Sr", 0.9926, 0.5915, 0.8121], ["O", 0.6433, 0.5715, 0.649], ["Sr", 0.5475, 0.1784, 0.5432], ["Sr", 0.2148, 0.3541, 0.6026], ["O", 0.2452, 0.829, 0.3866], ["Sr", 0.1043, 0.8052, 0.7053], ["O", 0.0932, 0.3115, 0.8935], ["Sr", 0.3608, 0.1079, 0.7711], ["O", 0.0765, 0.8201, 0.2959], ["N", 0.6663, 0.2385, 0.6442], ["Sr", 0.0663, 0.7404, 0.2164], ["O", 0.0988, 0.6303, 0.4829], ["O", 0.6245, 0.1739, 0.2493], ["Sr", 0.9253, 0.872, 0.5079], ["Sr", 0.2126, 0.1792, 0.888], ["O", 0.4756, 0.6502, 0.2405], ["Sr", 0.5578, 0.9194, 0.2227], ["O", 0.3372, 0.4971, 0.5199], ["Sr", 0.0327, 0.0933, 0.2274], ["O", 0.04, 0.1045, 0.6162], ["O", 0.4366, 0.1421, 0.3261], ["O", 0.5146, 0.065, 0.4589], ["O", 0.3958, 0.8351, 0.8762], ["Sr", 0.0973, 0.4835, 0.6947], ["Sr", 0.4441, 0.5163, 0.4345], ["Sr", 0.7436, 0.7373, 0.2243], ["O", 0.5443, 0.6887, 0.7629], ["O", 0.0929, 0.355, 0.224], ["Sr", 0.7279, 0.2981, 0.7459], ["N", 0.923, 0.8937, 0.4029], ["Zn", 0.5858, 0.0963, 0.3137], ["Zn", 0.8583, 0.3448, 0.3675], ["O", 0.1031, 0.9216, 0.8907], ["Sr", 0.231, 0.5593, 0.8907], ["O", 0.3496, 0.5922, 0.3572], ["Sr", 0.2088, 0.3846, 0.3038], ["O", 0.0247, 0.7762, 0.6268], ["O", 0.8097, 0.3235, 0.8294], ["Sr", 0.8254, 0.8271, 0.6311], ["Sr", 0.6332, 0.3868, 0.8498], ["Sr", 0.2064, 0.0203, 0.602], ["O", 0.0185, 0.5728, 0.9004], ["O", 0.8027, 0.521, 0.2348], ["Zn", 0.7444, 0.822, 0.423], ["Sr", 0.5018, 0.7839, 0.5295], ["O", 0.6405, 0.2271, 0.9151], ["N", 0.1955, 0.5237, 0.8052], ["O", 0.5467, 0.0335, 0.7655], ["Sr", 0.0601, 0.4053, 0.5111], ["O", 0.5308, 0.8827, 0.3106], ["O", 0.0663, 0.4668, 0.6035], ["H", 0.393, 0.4014, 0.2314], ["H", 0.7572, 0.4749, 0.2052], ["H", 0.1369, 0.3949, 0.1939], ["H", 0.393, 0.6091, 0.2206], ["H", 0.0077, 0.6366, 0.9211], ["H", 0.5388, 0.1788, 0.9154], ["H", 0.416, 0.861, 0.9095], ["H", 0.0634, 0.8663, 0.9189]]}, "definitions": "The barrier for holes is the channel's valence edge less the insulator's, and that for electrons is the insulator's conduction edge less the channel's. By our own rule, the glass's valence edge passes over one filled level for every 20 anions, which in oxides usually puts it 0.2 to 0.7 eV under the highest, and with nitrogen can put it further. Its conduction edge passes over up to as many empty levels that are spread over fewer than ten atoms.", "notes_on_the_results": {"why_null": "Most of this design's stacks have no gap, so charge can cross their interfaces and pin the line-up. The mean barriers are left null, as are those of each stack with no gap."}, "run_times": ["r²SCAN and HSE06 on the channel in our DFT code, 2 runs (3 to 12 atoms): 22 to 28 s each on 16 vCPUs (AMD EPYC, Intel Xeon).", "melt, quench and vibrations of the glass with PET-MAD, 6 runs (104 atoms): 2,010 to 2,328 s each on 4 vCPUs (AMD EPYC).", "r²SCAN relaxation of the glass in our DFT code, 6 runs (104 atoms): 210 to 1,118 s each on 16 vCPUs (AMD EPYC, Intel Xeon).", "levels of the glass in our DFT code, once with HSE06 and twice with dielectric-dependent PBE0, 6 runs (104 atoms): 412 to 640 s each on 16 vCPUs (AMD EPYC, Intel Xeon).", "melt and quench of the film with PET-MAD, 16 runs (127 atoms): 1,657 to 3,925 s each on 4 vCPUs (AMD EPYC).", "relaxation of the sheet on the film with PET-MAD and D3, 16 runs (163 atoms): 245 to 634 s each on 4 vCPUs (AMD EPYC).", "r²SCAN+rVV10 relaxation of the stack in our DFT code, 16 runs (163 atoms): 104 to 286 s each on 16 vCPUs (AMD EPYC, Intel Xeon)."]}